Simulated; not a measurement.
{"formula": "IrAsS", "space_group": "P2_13", "property": "Mössbauer parameters", "of": {"nucleus": "193Ir"}, "method": {"name": "r²SCAN", "program": "dft", "known_error": "These runs use's own PAW data, which differ from the ground state's."}, "notes": ["Spin–orbit coupling is left out, which can move the gradients at and beside Ir. In our tests it moved some heavy elements' by next to nothing, and Bi's in Bi₂Se₃ by over half.", "The remaining notes are on the crystal's structure and ground state.", "The gap in r²SCAN is typically 20 to 30% too narrow, by our tests."], "structure": {"cell": {"a": 5.811}, "sites": [["Ir", "4a", 0.2531, 0.2531, 0.2531], ["As", "4a", 0.6331, 0.6331, 0.6331], ["S", "4a", 0.8628, 0.8628, 0.8628]], "relaxed_in": "r²SCAN", "starting_structure": "a calculated one from the Materials Project"}, "values": {"sites": {"Ir": {"isomer_shift_mm_per_s": -0.4, "quadrupole_splitting_mm_per_s": -0.88, "Vzz_1e21_V_per_m2": -5.72, "asymmetry": 0, "Vzz_axis": "along ⟨111⟩"}}}, "ground_state": {"method": "r²SCAN", "program": "dft", "energy_above_hull_meV_per_atom": 6, "magnetic_order": "none"}, "notes_on_the_results": {"notes": ["The parameters are for atoms at rest. Velocities are for the γ ray of 73 keV. The splitting has the sign of eQVzz, for the ground level's tabulated quadrupole moment Q of +751 mb (Stone, IAEA, INDC(NDS)-0833, 2021).", "By Löwdin's projections in the DFT code, Ir's d orbitals hold 7.97 electrons, and dxy + dx²−y² − (dxz + dyz)/2 − dz² is −0.12, with z along the axis of Vzz. These counts move charge from anions to cations, so they compare only between sites with like neighbours, and to about 0.03 electron. A positive imbalance makes Vzz more positive, but uneven p orbitals, which aren't counted, often outweigh it.", "The isomer shift is against Ir metal, from the density at the nucleus by a straight line that is fitted to the measured shifts of 7 sites. So few sites make the known error itself unsure, and five of them are complex ions, which we calculated in salts of our own choice.", "The remaining notes are on the crystal's structure and ground state.", "The crystal lies 6 meV per atom above another structure of this formula, one built by analogy with a form of IrSbS, in space group Pca2_1."]}, "run_times": {"this_property": ["r²SCAN single point with electric field gradients (12 atoms, 250 k-points): 31 s on 4 vCPUs (Intel Xeon).", "r²SCAN single point (12 atoms, 250 k-points): 18 s on 4 vCPUs (AMD EPYC).", "Together these used 3.3 vCPU-minutes."]}}